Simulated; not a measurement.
{"material": "amorphous SiO₂/largely crystalline HfO₂ with an oxide layer of 50% Bi and 50% Sn, at 3.6×10¹⁴ cations/cm²", "family": "thinner and thicker dipole layers between amorphous silica and largely crystalline hafnia", "design": {"dopant": "Bi", "codopant": "Sn", "share": 50, "cations": 4}, "added_cations_1e14_per_cm2": {"Bi": 1.81, "Sn": 1.81}, "method": "Learned potentials made this structure. NEP89 quenched the two films, and PET-MAD relaxed them, and then, with every mass set to 25 u, melted the middle of the stack at 5000 K, held it at 3200 K for 4.5 ps, cooled it to 1400 K in 9 ps and then to 100 K, and relaxed it. r²SCAN at 500 eV (PAW, Γ point, dipole correction) then relaxed it for up to 12 steps, towards 0.12 eV/Å. Atoms tagged 0 stayed where the potentials put them, and those tagged 2 moved as one body. The undoped stacks' and crystalline oxides' values were calculated beforehand in the DFT code, with the same PAW files. A threshold shift is the vacuum step of a blank, which is the same stack with a layer of HfO₂, less this stack's. The blank's layer has as many cations as this one. What HSE06 adds to the blank is taken from a blank with eight. No cell was tested for whether bonds still join the silica to the hafnia.", "check_against_measurements": "At this dose the method failed its check. With La, Al and Y, mean shifts from the blank were 0.165 V off, where predicting no shift gives 0.166, though the three came out in the measured order. From the stack with no layer, which wasn't the check's zero, they were 0.05 V off. The measured values were interpolated or scaled from other doses, and the other elements and quantities are unchecked at this one. No measured shift was compared for Bi. No measured shift was compared for Sn.", "limits": "There is no silicon channel, gate metal or fixed charge, and the layer was put at the interface by hand. The potentials have no explicit long-range electrostatics. PET-MAD's energies favour large dipoles more than r²SCAN's do, so it probably exaggerates differences between layers. The slab's free faces can set its gap. The melt's height is fixed by an assumed volume for each oxide, which the added thickness mostly repeats.", "note": "This is one small glass. Its step scatters from glass to glass by 0.6 to 1.2 V, depending on the layer, so only the mean of many is a prediction. A state's shares are as the DFT code divides it among the atoms, and another division would give other shares.", "zero_of_the_shifts": "The blank only adds HfO₂ to HfO₂, which should shift nothing, yet its vacuum step lies 0.21 ± 0.05 V from that of the stack with no layer, for an unknown cause. So the zero of these shifts is unsure by about that much, and those from the blank were mostly more negative than the measured ones. This layer's mean shift is negative from the blank and positive from the stack with no layer, so the calculation doesn't show which way it moves a threshold.", "threshold_shift_of_all_cells_V": {"mean": -0.192, "standard_error": 0.061, "cells": 123, "mean_from_the_stack_with_no_layer": 0.01}, "r2SCAN": {"vacuum_step_hafnia_less_silica_eV": -1.432, "slab_gap_eV": 3.779, "highest_filled_state_shares": {"O": 0.95, "Si": 0.0, "Hf": 0.04, "Sn": 0.0, "Bi": 0.01}, "lowest_empty_state_shares": {"O": 0.56, "Si": 0.01, "Hf": 0.13, "Sn": 0.28, "Bi": 0.01}, "threshold_shift_V": 0.313, "largest_force_left_eV_per_angstrom": 0.11, "dopants": {"Bi": {"effective_coordination_number": 3.3, "oxygen_bond_angstrom": 2.182, "share_of_its_oxygens_on_Si": 0.43, "share_of_its_oxygens_on_Hf": 0.43}, "Sn": {"effective_coordination_number": 4.61, "oxygen_bond_angstrom": 1.998, "share_of_its_oxygens_on_Si": 0.3, "share_of_its_oxygens_on_Hf": 0.6}}, "Si_O_Si_bridges": 43, "oxygens_on_one_Si": 10, "O_O_bonds": 0}, "HSE06_on_that_structure": {"vacuum_step_hafnia_less_silica_eV": -1.538, "slab_gap_eV": 4.874}, "structure_from_the_learned_potentials": {"cell_angstrom": [10.5, 10.5, 28.0], "elements": "O O O O Si O O Si O O O Si O O Si O O Si O O O O O O O O O O Si O Si O Si O O Si O Si O O O O Si O Si O O Si O O Si Si Si O O Si O O O O O Si Si O Si Si O Si Si Si O O O O O O O O O O O Hf Hf O Hf Hf O O O O O O O O O O O O O Hf O Hf O Hf O O O Hf O O O O Hf O O O O O Hf O Hf O Hf Hf Hf Hf Hf Hf Hf Hf O O O Hf Hf O O Hf O O O Hf O Hf Sn O Bi O O O Bi O O Sn O", "tags": "10111101010011110011001101001001100010001001010101010111000000010100100111211111222121211122212122222212121112221111221211211111212212222222111211111111111", "positions_angstrom": [[0.975, 1.646, 10.13], [8.316, 8.392, 5.48], [6.263, 2.998, 13.579], [1.908, 9.488, 13.625], [0.757, 3.175, 10.615], [9.262, 5.044, 12.767], [6.318, 6.711, 5.301], [3.813, 3.62, 10.258], [1.421, 1.264, 5.555], [6.115, 0.647, 10.394], [6.534, 1.057, 5.98], [5.37, 5.598, 5.993], [3.813, 9.92, 10.175], [4.339, 4.947, 9.475], [8.606, 8.612, 11.591], [0.566, 3.229, 12.214], [9.181, 1.003, 5.621], [1.27, 0.757, 8.852], [7.777, 9.522, 12.742], [4.444, 7.967, 14.411], [0.269, 9.429, 5.756], [5.67, 9.144, 5.788], [7.983, 7.2, 12.093], [3.247, 7.488, 9.107], [2.613, 5.385, 7.596], [7.039, 4.64, 11.524], [7.86, 4.992, 8.158], [8.038, 2.604, 7.338], [5.842, 4.198, 12.569], [3.978, 0.631, 5.756], [2.709, 4.539, 6.212], [8.986, 6.001, 10.222], [2.653, 8.79, 9.966], [3.137, 3.019, 6.509], [5.168, 0.045, 8.053], [8.206, 8.943, 8.38], [1.421, 9.675, 9.34], [0.126, 0.5, 6.139], [1.202, 4.577, 5.62], [2.591, 0.856, 7.925], [2.194, 3.87, 10.321], [9.595, 8.329, 7.802], [6.825, 8.054, 6.063], [4.554, 3.692, 11.713], [2.78, 1.459, 6.424], [4.142, 2.146, 9.628], [8.992, 4.563, 5.818], [8.289, 5.684, 11.665], [10.44, 6.802, 5.828], [7.453, 0.549, 14.913], [10.389, 5.257, 6.3], [1.087, 8.514, 12.603], [3.793, 6.082, 8.437], [10.172, 8.923, 11.84], [9.89, 3.694, 9.884], [8.114, 9.607, 14.425], [3.939, 5.173, 5.324], [8.042, 10.459, 7.815], [7.034, 8.044, 7.692], [0.086, 0.824, 7.751], [4.993, 6.322, 7.394], [9.786, 8.22, 6.186], [7.77, 4.099, 6.808], [8.222, 8.938, 10.031], [9.235, 4.966, 9.027], [4.762, 0.588, 9.546], [6.305, 4.276, 6.149], [5.329, 0.082, 6.43], [10.076, 3.793, 13.365], [7.97, 1.132, 6.703], [10.423, 5.112, 7.935], [2.122, 8.174, 11.374], [1.615, 7.232, 18.756], [9.414, 1.819, 17.147], [5.75, 7.122, 22.644], [9.561, 7.206, 19.043], [7.305, 3.924, 18.279], [1.098, 1.874, 15.242], [2.138, 2.697, 17.63], [0.381, 4.377, 14.663], [8.512, 1.87, 20.882], [1.792, 8.867, 22.271], [4.379, 0.119, 21.172], [4.523, 3.534, 18.958], [9.626, 3.62, 21.171], [5.802, 5.109, 18.529], [5.79, 5.365, 20.688], [10.174, 3.704, 18.993], [3.808, 0.505, 16.014], [4.196, 8.543, 17.1], [8.192, 7.116, 22.697], [2.94, 0.118, 22.695], [3.263, 5.369, 20.883], [2.616, 5.386, 14.661], [0.499, 7.12, 22.643], [9.692, 9.997, 14.453], [5.75, 3.618, 22.646], [0.542, 8.866, 20.686], [2.94, 3.618, 22.699], [1.792, 5.368, 22.271], [8.191, 0.118, 22.695], [7.044, 8.867, 22.272], [7.299, 9.507, 17.86], [1.792, 1.866, 22.271], [1.926, 0.261, 18.305], [0.54, 5.369, 20.685], [5.74, 1.86, 16.962], [0.728, 9.148, 18.602], [4.474, 6.948, 19.102], [3.263, 1.87, 20.882], [8.514, 8.868, 20.882], [8.512, 5.369, 20.881], [8.448, 7.917, 17.197], [7.827, 8.289, 15.286], [2.036, 7.808, 16.014], [10.11, 9.034, 17.051], [8.191, 3.62, 22.698], [5.79, 1.86, 20.689], [3.148, 6.868, 17.555], [0.54, 1.859, 20.687], [2.121, 3.515, 15.722], [4.652, 0.086, 19.016], [7.043, 1.866, 22.273], [5.645, 8.729, 18.519], [3.198, 9.251, 15.133], [0.788, 6.352, 15.218], [0.464, 1.842, 18.53], [0.191, 5.63, 18.456], [4.377, 3.619, 21.175], [3.832, 1.503, 17.861], [2.94, 7.118, 22.696], [5.791, 8.866, 20.688], [9.918, 0.166, 19.146], [9.629, 0.119, 21.17], [7.043, 5.368, 22.273], [3.263, 8.868, 20.881], [0.5, 3.62, 22.641], [4.378, 7.12, 21.172], [5.75, 0.119, 22.644], [0.499, 0.118, 22.643], [0.64, 7.229, 13.495], [9.743, 1.3, 15.224], [9.795, 6.265, 16.642], [9.628, 7.119, 21.169], [5.335, 1.642, 14.984], [4.65, 5.617, 16.747], [6.88, 1.117, 12.263], [5.652, 5.542, 13.416], [3.959, 3.091, 15.298], [5.169, 0.521, 13.368], [7.393, 1.815, 18.355], [1.693, 5.272, 17.04], [9.133, 2.597, 13.863], [4.447, 6.06, 14.788], [6.811, 6.95, 18.067]]}, "structure_after_r2SCAN": {"cell_angstrom": [10.5, 10.5, 28.0], "elements": "O O O O Si O O Si O O O Si O O Si O O Si O O O O O O O O O O Si O Si O Si O O Si O Si O O O O Si O Si O O Si O O Si Si Si O O Si O O O O O Si Si O Si Si O Si Si Si O O O O O O O O O O O Hf Hf O Hf Hf O O O O O O O O O O O O O Hf O Hf O Hf O O O Hf O O O O Hf O O O O O Hf O Hf O Hf Hf Hf Hf Hf Hf Hf Hf O O O Hf Hf O O Hf O O O Hf O Hf Sn O Bi O O O Bi O O Sn O", "tags": "10111101010011110011001101001001100010001001010101010111000000010100100111211111222121211122212122222212121112221111221211211111212212222222111211111111111", "positions_angstrom": [[0.963, 1.657, 10.129], [8.316, 8.392, 5.48], [6.29, 3.308, 13.579], [1.836, 9.752, 13.446], [0.772, 3.198, 10.601], [9.26, 5.17, 12.638], [6.318, 6.711, 5.301], [3.824, 3.621, 10.22], [1.421, 1.264, 5.555], [6.139, 0.644, 10.349], [6.534, 1.057, 5.98], [5.37, 5.598, 5.993], [3.804, 9.938, 10.164], [4.359, 4.945, 9.45], [8.567, 8.789, 11.538], [0.612, 3.348, 12.199], [9.181, 1.003, 5.621], [1.27, 0.757, 8.852], [7.669, 9.727, 12.602], [4.373, 8.258, 14.193], [0.269, 9.429, 5.756], [5.67, 9.144, 5.788], [8.042, 7.355, 12.073], [3.252, 7.486, 9.111], [2.613, 5.385, 7.596], [7.012, 4.833, 11.438], [7.86, 4.992, 8.158], [8.038, 2.604, 7.338], [5.815, 4.402, 12.48], [3.978, 0.631, 5.756], [2.709, 4.539, 6.212], [8.999, 6.092, 10.141], [2.654, 8.804, 9.935], [3.137, 3.019, 6.509], [5.168, 0.045, 8.053], [8.206, 8.943, 8.38], [1.422, 9.675, 9.3], [0.126, 0.5, 6.139], [1.202, 4.577, 5.62], [2.591, 0.856, 7.925], [2.209, 3.868, 10.266], [9.595, 8.329, 7.802], [6.825, 8.054, 6.063], [4.587, 3.71, 11.661], [2.78, 1.459, 6.424], [4.155, 2.15, 9.604], [8.992, 4.563, 5.818], [8.282, 5.849, 11.578], [10.44, 6.802, 5.828], [7.344, 0.772, 14.743], [10.389, 5.257, 6.3], [1.004, 8.748, 12.474], [3.793, 6.082, 8.437], [10.118, 9.209, 11.696], [9.885, 3.719, 9.904], [8.008, 9.84, 14.276], [3.939, 5.173, 5.324], [8.042, 10.459, 7.815], [7.034, 8.044, 7.692], [0.086, 0.824, 7.751], [4.993, 6.322, 7.394], [9.786, 8.22, 6.186], [7.77, 4.099, 6.808], [8.148, 8.991, 9.992], [9.235, 4.966, 9.027], [4.768, 0.592, 9.535], [6.305, 4.276, 6.149], [5.329, 0.082, 6.43], [10.059, 3.946, 13.278], [7.97, 1.132, 6.703], [10.423, 5.112, 7.935], [2.061, 8.234, 11.332], [1.535, 7.622, 18.524], [9.296, 2.179, 16.965], [5.672, 7.516, 22.423], [9.491, 7.61, 18.831], [7.229, 4.312, 18.07], [1.028, 2.122, 15.143], [2.071, 3.07, 17.457], [0.291, 4.625, 14.569], [8.434, 2.265, 20.66], [1.714, 9.262, 22.049], [4.3, 0.513, 20.95], [4.443, 3.92, 18.744], [9.548, 4.015, 20.95], [5.724, 5.492, 18.315], [5.712, 5.76, 20.467], [10.095, 4.085, 18.777], [3.755, 0.848, 15.831], [4.101, 8.912, 16.87], [8.114, 7.511, 22.475], [2.862, 0.512, 22.473], [3.185, 5.763, 20.661], [2.504, 5.691, 14.448], [0.421, 7.515, 22.421], [9.587, 10.203, 14.264], [5.672, 4.012, 22.424], [0.464, 9.261, 20.464], [2.862, 4.012, 22.477], [1.714, 5.762, 22.049], [8.113, 0.512, 22.473], [6.966, 9.262, 22.05], [7.207, 9.866, 17.651], [1.714, 2.26, 22.049], [1.844, 0.634, 18.094], [0.462, 5.763, 20.463], [5.675, 2.252, 16.772], [0.639, 9.534, 18.384], [4.379, 7.342, 18.876], [3.185, 2.264, 20.66], [8.436, 9.262, 20.66], [8.434, 5.764, 20.659], [8.358, 8.266, 17.034], [7.702, 8.526, 15.126], [1.959, 8.13, 15.774], [10.003, 9.444, 16.838], [8.113, 4.014, 22.476], [5.712, 2.254, 20.467], [3.06, 7.23, 17.329], [0.462, 2.254, 20.465], [2.034, 3.819, 15.548], [4.569, 0.456, 18.797], [6.965, 2.261, 22.051], [5.547, 9.114, 18.301], [3.169, 9.572, 14.937], [0.692, 6.646, 15.05], [0.376, 2.228, 18.317], [0.119, 6.009, 18.252], [4.299, 4.014, 20.953], [3.761, 1.886, 17.672], [2.862, 7.512, 22.474], [5.713, 9.26, 20.466], [9.844, 0.553, 18.931], [9.55, 0.514, 20.948], [6.965, 5.762, 22.051], [3.185, 9.263, 20.66], [0.422, 4.014, 22.419], [4.3, 7.514, 20.95], [5.672, 0.514, 22.422], [0.421, 0.513, 22.421], [0.461, 7.499, 13.35], [9.7, 1.471, 15.11], [9.71, 6.614, 16.468], [9.55, 7.513, 20.948], [5.259, 1.977, 14.825], [4.573, 5.976, 16.53], [6.829, 1.335, 12.162], [5.498, 5.809, 13.176], [3.866, 3.424, 15.095], [5.066, 0.849, 13.217], [7.313, 2.208, 18.168], [1.623, 5.613, 16.864], [9.104, 2.752, 13.748], [4.334, 6.351, 14.566], [6.736, 7.313, 17.889]]}, "run_times": ["melt and quench of 2 cells with the learned potential PET-MAD, 64 runs (155 atoms): 1,879 to 5,284 s each on 4 vCPUs (AMD EPYC, Intel Xeon).", "r²SCAN relaxation, 128 runs (155 atoms): 81 to 1,087 s each on 16 vCPUs (AMD EPYC, Intel Xeon).", "HSE06 single point, 4 runs (155 atoms): 502 to 830 s each on 16 vCPUs (AMD EPYC, Intel Xeon)."]}